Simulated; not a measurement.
{"formula": "BeSiN2", "space_group": "I-42d", "property": "infrared spectrum", "method": {"name": "r²SCAN, from the harmonic vibrations at Γ and the Born charges", "program": "dft", "known_error": "In our tests of r²SCAN on 200 measured infrared and Raman lines of 41 crystals, half of the frequencies were within 1.6% and nine in ten within 7%, soft ones worst, but no intensity was compared with a measurement."}, "notes": ["By symmetry, the optical modes are A1 + 3B1, seen in Raman spectra alone; 3B2 + 6E, seen in both Raman and infrared spectra; and 2A2, seen in neither.", "Only a few kinds of bond are examined in naming a mode's motion, so it may also stretch others.", "The lines are at their harmonic, transverse frequencies. Stability away from Γ wasn't calculated. Intensities are areas, averaged over directions and for a mole of the formula as it's written. A relative one has the largest as 100, and is null where symmetry forbids the line. Brackets give the direction of the field that is absorbed. Only the main shares of the kinetic energy are given.", "The remaining notes are on the crystal's structure and ground state.", "The gap in r²SCAN is typically 20 to 30% too narrow, by our tests."], "values": {"infrared_active_lines": 9, "strongest_line_cm-1": 769, "its_intensity_km_per_mol": 1235, "total_intensity_km_per_mol": 4477, "highest_polar_longitudinal_frequency_cm-1": 1101, "lines": [{"frequency_cm-1": 457, "symmetry": "E (⊥ c)", "relative_intensity": 0, "raman_active": true, "kinetic_energy": "Si 64%, N 24%"}, {"frequency_cm-1": 510, "symmetry": "B1", "relative_intensity": null, "raman_active": true, "kinetic_energy": "Si 52%, Be 37%"}, {"frequency_cm-1": 519, "symmetry": "B2 (∥ c)", "relative_intensity": 2, "raman_active": true, "kinetic_energy": "Be 47%, Si 35%, N 18%"}, {"frequency_cm-1": 549, "symmetry": "E (⊥ c)", "relative_intensity": 11, "raman_active": true, "kinetic_energy": "N 78%, Si 18%"}, {"frequency_cm-1": 641, "symmetry": "E (⊥ c)", "relative_intensity": 4, "raman_active": true, "kinetic_energy": "Be 83%", "motion": "stretches Be–N"}, {"frequency_cm-1": 666, "symmetry": "A2", "relative_intensity": null, "raman_active": false, "kinetic_energy": "N 100%"}, {"frequency_cm-1": 681, "symmetry": "E (⊥ c)", "relative_intensity": 50, "raman_active": true, "kinetic_energy": "Be 83%", "motion": "stretches Be–N"}, {"frequency_cm-1": 681, "symmetry": "B2 (∥ c)", "relative_intensity": 65, "raman_active": true, "kinetic_energy": "N 58%, Be 38%", "motion": "stretches Be–N"}, {"frequency_cm-1": 726, "symmetry": "A1", "relative_intensity": null, "raman_active": true, "kinetic_energy": "N 100%"}, {"frequency_cm-1": 761, "symmetry": "B1", "relative_intensity": null, "raman_active": true, "kinetic_energy": "Be 50%, N 40%", "motion": "stretches Be–N"}, {"frequency_cm-1": 769, "symmetry": "E (⊥ c)", "relative_intensity": 100, "raman_active": true, "kinetic_energy": "N 56%, Si 42%", "motion": "stretches Si–N"}, {"frequency_cm-1": 840, "symmetry": "B1", "relative_intensity": null, "raman_active": true, "kinetic_energy": "N 48%, Si 39%", "motion": "stretches Si–N"}, {"frequency_cm-1": 874, "symmetry": "E (⊥ c)", "relative_intensity": 73, "raman_active": true, "kinetic_energy": "N 79%, Si 20%", "motion": "stretches Si–N"}, {"frequency_cm-1": 889, "symmetry": "A2", "relative_intensity": null, "raman_active": false, "kinetic_energy": "N 100%", "motion": "stretches Si–N"}, {"frequency_cm-1": 902, "symmetry": "B2 (∥ c)", "relative_intensity": 57, "raman_active": true, "kinetic_energy": "N 80%, Si 19%", "motion": "stretches Si–N"}]}, "structure": {"cell": {"a": 4.051, "c": 8.116}, "sites": [["Be", "4a", 0, 0, 0], ["Si", "4b", 0, 0, 0.5], ["N", "8d", 0.2558, 0.25, 0.125]], "relaxed_in": "r²SCAN", "starting_structure": "a calculated one from the Alexandria database"}, "ground_state": {"method": "r²SCAN", "program": "dft", "energy_above_hull_meV_per_atom": 0, "magnetic_order": "none"}, "notes_on_the_results": {"notes": ["The Born charges, as means over directions and each element's atoms, are 1.72 for Be, 3.14 for Si and −2.43 for N."]}, "run_times": {"this_property": ["r²SCAN DFPT Γ-point phonons, permittivity and Born charges with their ground state (8 atoms, 128 k-points, further k-points of its own for the field's response): 17 s on 4 vCPUs (AMD EPYC)."]}}